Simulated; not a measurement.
{"formula": "Mg", "space_group": "P6_3/mmc", "property": "the optical frequencies, with the atoms that move in each", "method": {"name": "lattice dynamics at Γ, starting from the crystal as relaxed in HSE06+D3", "program": "our DFT code", "run_in": "HSE06+D3", "as_run": ["Our DFT code calculated the vibrations at Γ from displacements in HSE06+D3, for the relaxed crystal. No second code here has checked a metal's vibrations in a hybrid."], "in_general": "The harmonic frequencies at the zone centre of the primitive cell are calculated in the ground state's own method and magnetic order, for a metal or an insulator. They leave out the longitudinal shift, anharmonicity and the rest of the zone, so they can't show that a crystal is stable. Against 15 or more crystals' measurements, r²SCAN's and HSE06's highest frequency was typically 2 or 3% off, more if soft. Our DFT code gives the force constants, or VASP the forces on displaced atoms, from which our own scripts take them. The scripts impose the crystal's symmetry and the acoustic sum rule, and find the modes."}, "notes": ["Our DFT code calculated the vibrations at Γ from displacements in HSE06+D3, for the relaxed crystal. No second code here has checked a metal's vibrations in a hybrid."], "structure": {"cell": {"a": 3.136, "c": 5.001}, "sites": [["Mg", "2c", "1/3", "2/3", 0.25]], "relaxed_in": "HSE06+D3", "starting_structure": "a measured one from the Crystallography Open Database"}, "values": {"lowest_optical_vibration_at_Γ_in_cm⁻¹": 144, "highest_vibration_at_Γ_without_the_longitudinal_shift_in_cm⁻¹": 292}, "notes_on_the_results": {"notes": ["Optical vibrations at Γ in cm⁻¹: 144 (×2), 292.", "The root mean square of all the frequencies at Γ, with the three acoustic ones as zero, is 146 cm⁻¹."]}, "run_times": {"this_calculation": ["Our DFT code, HSE06+D3 finite-difference Γ-point phonons with their ground state (2 atoms, 5,733 k-points): 3.4 min on 32 vCPUs (Intel Xeon).", "Our DFT code, r²SCAN+rVV10 single point with band energies (2 atoms, 1,176 k-points, bands at 356 k-points): 3 s on 4 vCPUs (AMD EPYC).", "Together these used 1.8 vCPU-hours."]}}